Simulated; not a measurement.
{"formula": "Rh4In3Ga", "space_group": "P4/mmm", "property": "orbital make-up of the electronic states", "method": {"name": "r²SCAN, with Löwdin's projections of the states", "program": "our DFT code", "known_error": "In our tests on 61 crystals, our DFT code and VASP agreed within 0.05 eV on a centre and 1 point on a share nine times in ten, but another choice of orbitals often changes a share by 10 to 60% of itself, and typically moves a centre by 0.1 eV, or by 0.3 for an early metal's d and 0.7 for a metal's p."}, "notes": ["Our DFT code projects the states on free atoms' orbitals, made orthogonal by Löwdin's method, and our own script averages over energy, so counts and shares are approximate.", "A shell's centre is the mean energy of the middle 80% of its filled states, over all its element's atoms, and its marks are the means around their 10% and 90% points. Its count includes its share of the bonds, so a formally empty shell has one too.", "Energies are from the Fermi level, and states are counted down to −12 eV, or −17 for In 5s, In 5p, Ga 4s and Ga 4p. A shell may have gaps between its marks, so its centre is a mean and needn't be a level. Weight in a distant band can pull a mark far out, and the centre too.", "Densities of states are of both spins, and are converged to about 5%, except beside narrow peaks and in dips. Those at the Fermi level are averaged over about 0.1 eV, so beside a steep edge they take in its tail.", "The rest of the states lies in shells that aren't named, such as most elements' outer s, or in no orbital, as between the atoms. Most metals' empty p shells aren't projected on, so their neighbours' counts and shares take in part of that weight.", "These states are calculated without spin–orbit coupling, which would split In 5p."], "structure": {"cell": {"a": 3.071, "c": 13.34}, "sites": [["Rh", "2g", 0, 0, 0.1311], ["Rh", "2g", 0, 0, 0.3913], ["In", "1c", 0.5, 0.5, 0], ["In", "2h", 0.5, 0.5, 0.2584], ["Ga", "1d", 0.5, 0.5, 0.5]], "relaxed_in": "r²SCAN", "starting_structure": "a calculated one from the Alexandria database"}, "values": {"filled_shells": {"Rh 4d": {"electrons_per_atom": 8.5, "centre_eV": -2.54, "lower_mark_eV": -4.7, "upper_mark_eV": -1.1}, "In 5s": {"electrons_per_atom": 0.9, "centre_eV": -7.01, "lower_mark_eV": -9.3, "upper_mark_eV": -4.3}, "In 5p": {"electrons_per_atom": 2.0, "centre_eV": -4.24, "lower_mark_eV": -8.0, "upper_mark_eV": -1.4}, "Ga 4s": {"electrons_per_atom": 1.0, "centre_eV": -7.8, "lower_mark_eV": -9.8, "upper_mark_eV": -5.1}, "Ga 4p": {"electrons_per_atom": 2.0, "centre_eV": -4.37, "lower_mark_eV": -8.1, "upper_mark_eV": -1.6}}, "states_at_the_fermi_level_per_eV_per_atom": 0.29, "mean_states_per_eV_per_atom_in_ranges_from_the_fermi_level": {"−1.5 to 0 eV": 0.65, "−0.3 to 0 eV": 0.32, "0 to 0.3 eV": 0.28, "0 to 1.5 eV": 0.41}, "shares_at_the_fermi_level_percent": {"Rh 4d": 65, "In 5p": 20, "Ga 4p": 6, "In 5s": 2, "Ga 4s": 1, "the rest": 7}, "states_at_the_fermi_level_per_eV_per_atom_of_its_element": {"Rh 4d": 0.37, "In 5s": 0.018, "In 5p": 0.15, "Ga 4s": 0.02, "Ga 4p": 0.13}}, "ground_state": {"method": "r²SCAN", "program": "our DFT code", "energy_above_hull_meV_per_atom": 6, "magnetic_order": "none"}, "notes_on_the_results": {"notes": ["Within 1.5 eV of the Fermi level the density of states, per eV and atom and averaged over about 0.1 eV, is highest (1.87) at the lower end of that range. Within 1.5 eV of the Fermi level it is lowest (0.28) at +0.15 eV."]}, "run_times": {"this_property": ["Our DFT code, r²SCAN single point with density of states (8 atoms, 432 k-points, 2,205-point k-mesh for the density of states): 11 s on 16 vCPUs (AMD EPYC)."]}}